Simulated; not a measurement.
{"formula": "CdIn4As4S", "space_group": "R3m", "property": "refractive index and optical absorption", "method": {"name": "r²SCAN+rVV10 by independent particles, moved to HSE06's gap, without excitons, local fields, phonons or spin–orbit coupling", "program": "dft", "known_error": "In our tests on 54 crystals with direct gaps over 1.2 eV, it missed the refractive index measured below the gap by 3% on average, while Abbe numbers were about a quarter too high, and absorption near the edge was often only half the measured."}, "caution": "Some of these results are doubtful; see the notes after them.", "values": {"refractive_index_at_long_wavelengths": 3.27, "electronic_permittivity": 10.7, "refractive_index_at_589_nm": 3.55, "refractive_index_at_589_nm_by_polarisation": {"across c": 3.58, "along c": 3.48}, "birefringence_at_long_wavelengths": 0.156, "birefringence_at_589_nm": 0.093, "abbe_number": null, "onset_of_direct_absorption_at_1_per_μm_eV": 0.54, "onset_above_band_gap_eV": 0.06, "onset_of_direct_absorption_at_10_per_μm_eV": 2.19, "direct_absorption_at_589_nm_per_μm": 8.8, "efficiency_of_an_ideal_solar_cell_0.5_μm_thick_by_direct_absorption_percent": 12.5}, "structure": {"cell": {"a": 4.276, "c": 52.257}, "sites": [["Cd", "3a", 0, 0, 0], ["In", "3a", 0, 0, 0.1996], ["In", "3a", 0, 0, 0.3983], ["In", "3a", 0, 0, 0.6003], ["In", "3a", 0, 0, 0.7988], ["As", "3a", 0, 0, 0.1489], ["As", "3a", 0, 0, 0.5496], ["As", "3a", 0, 0, 0.748], ["As", "3a", 0, 0, 0.9504], ["S", "3a", 0, 0, 0.3504]], "relaxed_in": "r²SCAN+rVV10", "starting_structure": "a calculated one from the Materials Project"}, "ground_state": {"method": "r²SCAN+rVV10", "program": "dft", "energy_above_hull_meV_per_atom": 13, "magnetic_order": "none"}, "notes_on_the_results": {"notes": ["Every transition is moved up by 0.31 eV, which makes the least direct gap 0.47 eV, as in HSE06. That is also its band gap.", "The transition across r²SCAN+rVV10's least direct gap, at Γ, is allowed: its Kane energy 2|p|²/m is 6.3 eV, as a mean over polarisations (9.4 across c and 0.00 along c). That is summed over the 2 transitions within about 0.03 eV of the lowest.", "Some polarisation reaches 1 per μm at 0.50 eV, and at 0.86 eV all of them do, a spread of 0.35 eV. By axis, it is first reached at 0.50 eV across c and 0.86 eV along c.", "Up to 7 eV, the mean ε₂, smoothed, has peaks of 10 at 2.9 eV and 16 at 4.6 eV.", "Light of 589 nm lies above the direct gap, so the index there is the real part of a complex one, which we haven't tested and which can change fast with the wavelength. The mean index rises by 0.4211 from 656 to 486 nm, for an Abbe number of 6.1, which doesn't count, since the crystal absorbs at or near those wavelengths.", "Sunlight (AM1.5G) offers 66.8 mA/cm² above the band gap of 0.47 eV, of which a film 500 nm thick on a mirror, with no reflection at its front, absorbs 62.2. With only the radiative loss of a perfect absorber with that gap, a film's efficiency would be 12.5%. That is as uncertain as the absorption near the edge.", "The shift exceeds the gap that it corrects, so the strength of the absorption near the edge is uncertain.", "Spin–orbit coupling, which is left out, narrows the least direct gap by 0.12 eV, and may move the onsets by as much.", "The onsets share the error of HSE06's gap. In our tests on 27 semiconductors to which it gave under 1 eV, HSE06 missed the measured gap by 0.2 eV on average.", "The remaining notes are on the crystal's structure and ground state.", "In r²SCAN+rVV10, a gap as narrow as this crystal's is often half the real one, or less."]}, "run_times": {"this_property": ["HSE06 single point (10 atoms, 64 k-points): 43 s on 16 vCPUs (AMD EPYC).", "HSE06 single point with band energies (10 atoms, 64 k-points, bands at 3 k-points): 1.7 min on 16 vCPUs (Intel Xeon).", "r²SCAN+rVV10 single point with independent-particle optics, 2 runs (10 atoms, 128 k-points): 33 s (1 k-point for the optics, 14 empty bands) and 33 min (50 empty bands) on 4 vCPUs (AMD EPYC).", "Together these used 2.9 vCPU-hours."]}}